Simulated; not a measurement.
{"formula": "CoNi4Ir2", "space_group": "C2/m", "property": "magnetic ground state among collinear orders", "method": {"name": "r²SCAN", "program": "dft", "known_error": "On metals of V to Ni other than oxides and halides in our tests, it told rightly whether a magnet has a net moment or is an antiferromagnet in 82 of 96, made strong magnets' net moments 14% too large on average, and gave moments to 13 of 22 that have no magnetic order. Its competing phases and elements may have used any of our builds. Put on one zero, their energies agreed within 0.13 meV per atom in nine of ten, but about one magnetic run in fifty ended in another state."}, "notes": ["The moments are spins alone, and a site's is that within a sphere whose radius is about 0.4 of its atom's shortest bond.", "A label such as Ni1 counts that element's sites, in the structure's order.", "The values with spin–orbit coupling rest on a further run, with no atom moved and the spins started along c. All the others leave it out.", "Moments that are too large can reverse the polarisation's sign, as they do in iron.", "r²SCAN puts the magnetic metals Cr, Fe and Co too low in energy beside many of their compounds, so one that has been made can seem unstable, most of all where that element is among its competing phases.", "In our tests r²SCAN made most magnetic metals' net moments too large, a few by over half. A weak moment can be several times too large, and even a large one may not be real."], "caution": "Some of these results are doubtful; see the notes after them.", "structure": {"cell": {"a": 8.005, "b": 3.657, "c": 5.73, "beta": 98.87}, "sites": [["Co", "2a", 0, 0, 0], ["Ni", "4i", 0.141, 0, 0.43], ["Ni", "4i", 0.4306, 0, 0.2927], ["Ir", "4i", 0.2858, 0, 0.8476]], "relaxed_in": "r²SCAN", "starting_structure": "a calculated one from the Alexandria database"}, "values": {"magnetic_order": "ferromagnetic", "kind_of_order_is_decided_in_this_method": true, "net_moment_μB_per_formula_unit": 6.37, "magnetisation_T": 0.9, "site_moments_μB": {"Co": 2.06, "Ni1": 0.81, "Ni2": 0.81, "Ir": 0.69}, "spin_polarisation_at_fermi_level_percent": -41, "with_spin_orbit": {"sizes_of_spin_moments_μB": {"Co": 2.03, "Ni": 0.78, "Ir": 0.64}, "net_spin_moment_μB_per_formula_unit": 6.12}, "without_it_on_the_same_k_points": {"sizes_of_spin_moments_μB": {"Co": 2.06, "Ni": 0.81, "Ir": 0.69}, "net_spin_moment_μB_per_formula_unit": 6.36}, "list_of_orders": [{"order": "parallel spins", "energy_meV_per_magnetic_atom": 0}, {"order": "spins opposed in none of the Ni2–Ni2 pairs at 2.46 Å, none of the Ni1–Ni1 pairs at 2.51 Å, half of the Co–Ni1 pairs at 2.55 Å and none of the Ni1–Ni2 pairs at 2.56 Å", "energy_meV_per_magnetic_atom": 41}, {"order": "spins opposed in none of the Ni2–Ni2 pairs at 2.46 Å, none of the Ni1–Ni1 pairs at 2.51 Å, none of the Co–Ni1 pairs at 2.55 Å and all of the Ni1–Ni2 pairs at 2.56 Å (0.5 μB on Ni)", "energy_meV_per_magnetic_atom": 53}, {"order": "spins opposed in all of the Ni2–Ni2 pairs at 2.46 Å, all of the Ni1–Ni1 pairs at 2.51 Å, none of the Co–Ni1 pairs at 2.55 Å and all of the Ni1–Ni2 pairs at 2.56 Å (0.5 μB on Ni)", "energy_meV_per_magnetic_atom": 56}]}, "ground_state": {"method": "r²SCAN", "program": "dft", "energy_above_hull_meV_per_atom": 33}, "notes_on_the_results": {"notes": ["By their coarse meshes of k-points, the list's energies can be several meV off.", "The polarisation is averaged over about 0.1 eV, and is negative since it favours the minority spin.", "This is the lowest state found from 24 collinear starts. The list's distances and energies, per Co or Ni atom, are from rougher runs with fewer k-points, on the structure relaxed from parallel spins. With the two compared states relaxed and with the full k-points, the best other state lies 41 meV per Co or Ni atom higher. The list leaves out further states, from +56 up."]}}